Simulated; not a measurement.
{"film": "amorphous Ga–Zn oxide (Ga:Zn = 1:1)", "defect": "one added H", "method": "Plane-wave PAW DFT in VASP 6.6.1, with the potentials In_d, Ga_d_GW, Zn, O and H, at 450 eV, in a periodic amorphous cell of about 72 metal atoms, made self-consistent at the one k-point (¼, ¼, ¼). Each run begins with a rough one in PBEsol, which in a charged cell gives a BRMIX warning, as it starts from neutral atoms. Every run is a single point at a structure that r²SCAN relaxed in our DFT code, in a cell that a learned potential had quenched. A defect's structure is a minimum from a search about one site. It needn't be the lowest there, nor its charge the stable one. The cell has one defect for about 100 O, and a uniform background cancels any charge. Its O are matched to the perfect film's by the least movement, which also names any vacant site, and a distance from the defect is from the nearest of that site and its H. r²SCAN and LAK are meta-GGAs, and HSE06 is a screened hybrid. A shift is a core electron's binding energy, as XPS sees it, less its element's mean in the perfect cell. An initial-state shift has no hole, and is that of the depth of r²SCAN's 1s level, for the metals too. A shift with the hole comes from the cost in total energy of taking an electron from one atom's O 1s, In 3d, Ga 2p or Zn 2p shell and out of the cell, while the valence electrons relax, without spin, and the atoms and the other core electrons are held. That cost less the 1s level's depth is set against its mean over eight O, or two atoms of that metal, drawn at random from the perfect cell, and the difference is added to the initial-state shift. A defect's cell is aligned with the perfect one on the levels of the half of the atoms that lie furthest from the defect. The atoms described are any hydroxyl's O, the nearest metal to any H on metal and, where electrons are trapped, the nearby metal or pair of metals whose spheres gain most s electrons in r²SCAN. Beside an H, those must also match the metals that hold the electrons in our DFT code. If that leaves no O or no metal, the most changed one is added, which is that within 4 Å whose 1s level the defect moves most, up or down. In, Ga and Zn count as bonded to O within 2.65, 2.35 and 2.5 Å, and to H within 2.45, 2.2 and 2.25, and H to O within 1.3.", "film's_making": "The film is modelled by 8 cubic, periodic and stoichiometric cells of 162 atoms, with no surface and no hydrogen of their own. A learned potential cooled each from a melt, at 10 K/ps from 1,900 to 700 K, at no pressure. r²SCAN relaxed the cells to zero pressure, though a cube keeps a shear stress of about 1 GPa, and aged them: it put a vacancy (neutral, and +2) or a proton at each O, or a hydride beside each metal atom, relaxed, undid that and relaxed again, and kept any form that was over 0.04 eV lower with no O–O or metal–metal bond. A wider search can still find lower ones. A sputtered or ALD film isn't made so, and its structure may differ.", "known_errors": "An initial-state shift can have the wrong sign beside a defect: in our first 450 or so defects, r²SCAN's hole added 0.4 to 1.0 eV at a hydroxyl, and took 0.3 to 1.0 eV from a metal with trapped electrons, 0.2 ± 0.1 from a hydride's metal and 0.1 ± 0.2 from an O beside a vacancy. Beside a charged defect that was alone, with no free carriers, the shifts would be roughly 0.2 eV higher for each positive charge and lower for each negative one, which can be 100% of them, and that isn't added. The few drawn atoms leave the zero of the shifts with a hole unsure by about 0.04 eV, or 8% of a shift of 0.5 eV. In five defects' cells, a cutoff of 600 eV or four k-points moved r²SCAN's shifts by at most 0.01 eV, or 2% of their mean size. Between gases, such shifts were within about 5% of those of PySCF with all electrons, though each metal had only two or three gases. No larger cell was tried, and no second code has repeated a film.", "lab_check": "Against hydroxyls' measured O 1s shifts in eight crystalline hydroxides and oxyhydroxides, r²SCAN's were 14% (0.16 eV) off on average, mostly too small, which passes our bar of 25%. LAK's and HSE06's were 12% off. In amorphous InGaZnO₄, ZnGa₂O₄ and ZnAl₂O₄, seven separations of O 1s from a metal's line, less the same in that metal's own oxide, were 92% (0.23 eV) off in r²SCAN, which misses that bar, though the sources themselves scatter by 0.1 to 0.3 eV. The shifts of metal–metal bonds in GaSe and InSe had the right sign and were 33% too small, but are too few for a test. No shift at a vacancy or a hydride was checked.", "series": "XPS shifts: added H atoms in amorphous Ga–Zn oxide (Ga:Zn = 1:1)", "cell": {"name": "cell 2, site 115", "atoms_with_no_defect": "Ga36 Zn36 O90", "side_Å": 12.53, "film's_density_g/cm³": 5.17}, "charge": "−1", "hydrogen_is": "H on metal", "atoms_within_4_Å_of_the_defect_or_described_below,_by_their_numbers_in_this_cell,_xyz_in_Å": "H 162: 0.00 0.00 0.00; Zn 41: -0.32 1.47 0.56; Zn 49: -1.09 -0.97 -1.15; Ga 17: 1.60 0.63 -1.45; O 115: 0.14 -0.02 -2.39; O 120: -2.37 -0.71 0.35; O 122: 2.31 -0.86 -0.45; O 90: 1.23 2.24 -0.51; O 147: 0.00 -1.42 2.26; O 150: -0.32 -2.83 -0.79; Ga 5: -1.78 -1.41 1.96; O 161: 0.16 1.87 2.38; O 124: -2.20 2.12 0.39; Ga 30: 1.54 -2.58 -0.88; Zn 45: 0.85 0.18 3.16; Ga 1: -3.40 0.78 0.09; Ga 34: 3.48 -0.34 0.95; Zn 60: 1.00 -2.99 2.07; O 116: 2.72 -0.30 2.66; O 157: -2.47 -1.77 -2.41", "about_this_form": ["This form came from a search for H on metal, which usually isn't the lowest at this charge: in r²SCAN a hydroxyl beside a metal–metal bond is often lower."], "atoms": [{"line": "O 1s of atom 120", "is": "the most changed O within 4 Å", "neighbours_(and_how_many_O_each_metal_has)": "Ga at 1.83 Å (4 O), Ga at 1.85 Å (4 O), Zn at 1.99 Å (4 O)", "from_the_defect_Å": 2.5, "in_the_perfect_film": "Ga at 1.91 Å (4 O), Ga at 1.92 Å (4 O), Zn at 1.98 Å (4 O), Zn at 2.25 Å (4 O)", "moved_from_there_Å": 0.72, "initial-state_shift_in_r²SCAN_eV": -0.2, "of_which_the_change_from_the_perfect_film_eV": -1.02, "shift_with_the_hole_eV": {"r²SCAN": -0.06, "LAK": -0.05, "HSE06": -0.04}}, {"line": "Zn 2p of atom 41", "is": "the nearest metal to an H on metal", "neighbours": "O at 1.93, 2.00 and 2.03 Å; H at 1.60 Å; nearest metal Ga at 2.90 Å", "from_the_defect_Å": 1.6, "in_the_perfect_film": "O at 1.92, 1.96, 1.96 and 2.25 Å; nearest metal Zn at 2.96 Å", "moved_from_there_Å": 0.19, "initial-state_shift_in_r²SCAN_eV": 0.36, "of_which_the_change_from_the_perfect_film_eV": -0.19, "shift_with_the_hole_eV": {"r²SCAN": -0.02, "LAK": -0.06, "HSE06": -0.01}}], "other_atoms_within_4_Å": {"columns": "the atom (and its neighbours), its distance from the defect in Å, its initial-state shift in r²SCAN, and the change in that from the perfect film, in eV", "rows": ["Zn 49 (4 O and 1 H, was 4 O) 1.86 0.00 -0.09", "Ga 17 (4 O) 2.25 -0.08 -0.01", "O 115 (Ga2Zn) 2.40 0.01 -0.33", "O 122 (Ga3) 2.50 0.71 -0.16", "O 90 (Ga2Zn2, was Ga2Zn) 2.60 0.38 -0.17", "O 147 (GaZn2) 2.67 -0.38 -0.10", "O 150 (GaZn3) 2.95 0.20 0.01", "Ga 5 (4 O) 3.00 -0.17 -0.26", "O 161 (Zn4) 3.03 -0.06 -0.02", "O 124 (Ga2Zn) 3.08 0.24 0.09", "Ga 30 (4 O) 3.13 0.20 0.02", "Zn 45 (4 O) 3.27 -0.33 -0.04", "Ga 1 (4 O) 3.49 0.07 -0.28", "Ga 34 (4 O) 3.63 0.04 -0.03", "Zn 60 (4 O) 3.77 0.28 -0.01", "O 116 (Ga2Zn) 3.81 0.05 -0.05", "O 157 (GaZn3) 3.88 -0.10 -0.16"]}, "initial-state_shifts_in_r²SCAN_of_the_cell's_90_O": {"mean_change_from_the_perfect_film_of_the_10_within_4_Å_eV": -0.19, "greatest_eV": {"here": 0.71, "at_the_same_sites_in_the_perfect_film": 0.87}, "number_over_+0.8_eV": {"here": 0, "at_the_same_sites_in_the_perfect_film": 2}}, "rough_addition_to_the_shifts_beside_the_defect_if_it_were_alone,_with_no_background_or_free_carriers,_as_a_point_charge_in_the_film's_calculated_static_permittivity_eV": -0.25, "mean_seconds_for_one_hole_on_16_vCPUs,_with_the_last_two_starting_from_r²SCAN's_orbitals": {"the start in PBEsol": 262, "r²SCAN": 332, "LAK": 381, "HSE06": 3225}, "run_times": ["r²SCAN ground state, with core levels and field gradients, in VASP, 2 runs (162 to 163 atoms): 400 to 463 s each on 16 vCPUs (AMD EPYC, Intel Xeon).", "single points with a core hole in r²SCAN, then LAK, then HSE06, in VASP, 2 runs (163 atoms): 3,801 to 4,599 s each on 16 vCPUs (AMD EPYC).", "LAK ground state, with core levels and field gradients, in VASP (163 atoms): 433 s on 16 vCPUs (AMD EPYC).", "HSE06 ground state, with core levels and field gradients, in VASP (163 atoms): 2,420 s on 16 vCPUs (AMD EPYC)."]}